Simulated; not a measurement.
{"formula": "YMgInS4", "space_group": "Imma", "property": "Seebeck coefficient against doping and temperature", "of": {"carriers": "holes"}, "method": {"name": "Boltzmann equation at a constant relaxation time, on HSE06's bands with spin–orbit coupling, as our own script fitted them to its levels and r²SCAN's", "program": "The DFT code and BoltzTraP2 26.3.1", "known_error": "In our only tests with gaps over 1 eV in r²SCAN, on three oxides and TiCoSb, whose gaps reach 2.2 eV, it fell short of all 14 measured coefficients, typically by a third."}, "notes": ["BoltzTraP2 interpolated the bands from 131 k-points that symmetry leaves distinct, and misses further points near the edges by about 3 meV.", "Each mass is that of one parabolic band with as many holes and the same conductivity or Seebeck coefficient.", "The values without an axis are for grains of all orientations side by side.", "While one sign of carrier conducts, the coefficient depends on how the relaxation time changes with energy, and not on its length. The second set of values has scattering in proportion to the density of states, which in doped crystals missed measurements by more, nearly always falling short, and sometimes had the wrong sign.", "Doping only moves the Fermi level in the static crystal's bands, which is crude at 10²¹ per cm³. Phonon drag and polarons are left out, and whether the crystal can be so doped or so heated isn't calculated.", "The remaining notes are on the crystal's structure and ground state.", "The gap in r²SCAN is typically 20 to 30% too narrow, by our tests."], "caution": "Some of these results are doubtful; see the notes after them.", "structure": {"cell": {"a": 7.718, "b": 7.772, "c": 10.917}, "sites": [["Y", "4a", 0, 0, 0], ["Mg", "4c", 0.25, 0.25, 0.25], ["In", "4e", 0, 0.25, 0.6317], ["S", "8h", 0, 0.0213, 0.2485], ["S", "8i", 0.2446, 0.25, 0.0089]], "relaxed_in": "r²SCAN", "starting_structure": "a calculated one from the Alexandria database"}, "values": {"net_doping_per_cm3": [1e+18, 1e+19, 1e+20, 1e+21], "seebeck_coefficient_microvolt_per_K": {"300 K": [571, 376, 198, 77], "600 K": [688, 490, 297, 130], "900 K": [745, 546, 350, 165]}, "seebeck_coefficient_with_scattering_by_density_of_states_microvolt_per_K": {"300 K": [460, 270, 123, 41], "600 K": [596, 399, 214, 72], "900 K": [663, 466, 272, 102]}, "seebeck_coefficient_by_axis_microvolt_per_K": {"a": {"300 K": [586, 391, 210, 83], "600 K": [704, 507, 313, 141], "900 K": [760, 561, 364, 177]}, "b": {"300 K": [565, 369, 189, 73], "600 K": [678, 480, 288, 126], "900 K": [738, 539, 343, 162]}, "c": {"300 K": [566, 372, 197, 74], "600 K": [683, 485, 292, 123], "900 K": [737, 539, 342, 156]}}, "conductivity_over_relaxation_time_1e18_per_ohm_m_s": {"300 K": [0.024, 0.24, 2.3, 22], "600 K": [0.022, 0.22, 2.2, 21], "900 K": [0.02, 0.2, 2.0, 19]}, "conductivity_over_relaxation_time_by_axis_1e18_per_ohm_m_s": {"a": {"300 K": [0.019, 0.19, 2.0, 22], "600 K": [0.021, 0.21, 2.1, 22], "900 K": [0.02, 0.2, 2.0, 20]}, "b": {"300 K": [0.026, 0.26, 2.5, 21], "600 K": [0.023, 0.23, 2.2, 20], "900 K": [0.02, 0.2, 1.9, 17]}, "c": {"300 K": [0.026, 0.26, 2.5, 23], "600 K": [0.024, 0.23, 2.3, 21], "900 K": [0.021, 0.21, 2.0, 18]}}, "undoped_seebeck_coefficient_microvolt_per_K": {"900 K": -652}, "undoped_seebeck_coefficient_with_scattering_by_density_of_states_microvolt_per_K": {"900 K": -943}, "undoped_seebeck_coefficient_by_axis_microvolt_per_K": {"a": {"900 K": -676}, "b": {"900 K": -643}, "c": {"900 K": -635}}, "undoped_conductivity_over_relaxation_time_1e18_per_ohm_m_s": {"900 K": 0.00017}, "undoped_conductivity_over_relaxation_time_by_axis_1e18_per_ohm_m_s": {"a": {"900 K": 0.00018}, "b": {"900 K": 0.00016}, "c": {"900 K": 0.00017}}, "undoped_carriers_of_each_sign_per_cm3": {"900 K": 1300000000000000.0}, "fermi_level_below_the_valence_band_top_eV": {"300 K": [-0.09, -0.03, 0.04, 0.18], "600 K": [-0.26, -0.14, -0.02, 0.16], "900 K": [-0.46, -0.28, -0.1, 0.12]}, "conductivity_mass_in_electron_masses": {"300 K": [1.2, 1.2, 1.2, 1.3], "600 K": [1.3, 1.3, 1.3, 1.4], "900 K": [1.4, 1.4, 1.4, 1.5]}, "seebeck_mass_in_electron_masses": {"300 K": [1.8, 1.9, 2.0, 2.7], "600 K": [2.3, 2.3, 2.3, 2.5], "900 K": [2.3, 2.3, 2.3, 2.3]}, "highest_power_factor_over_relaxation_time_1e10_W_per_m_K2_s": {"300 K": 13, "600 K": 35, "900 K": 51}, "doping_at_that_power_factor_per_cm3": {"300 K": 1e+21, "600 K": 9e+20, "900 K": 1e+21}, "seebeck_coefficient_at_that_power_factor_microvolt_per_K": {"300 K": 78, "600 K": 137, "900 K": 165}, "with_a_coefficient_of_at_least_100_microvolt_per_K": {"highest_power_factor_over_relaxation_time_1e10_W_per_m_K2_s": {"300 K": 12}, "doping_at_that_power_factor_per_cm3": {"300 K": 5e+20}, "seebeck_coefficient_at_that_power_factor_microvolt_per_K": {"300 K": 101}}, "gap_of_these_bands_eV": 1.69}, "ground_state": {"method": "r²SCAN", "program": "dft", "energy_above_hull_meV_per_atom": 28, "magnetic_order": "none"}, "notes_on_the_results": {"notes": ["The bands are r²SCAN's, corrected by a fit to HSE06's own levels at 36 k-points. Near the edges the fit misses a point that is left out of it by about 3 meV, on average.", "The bands have a gap of 1.69 eV, against a gap of 1.17 eV in r²SCAN with spin–orbit coupling.", "Within 0.3 eV of their top, the valence bands have maxima at Γ (one valley), at Γ (one valley, 0.04 eV lower) and at Γ (one valley, 0.14 eV lower).", "The undoped values hang on the gap, and the coefficient above all on the assumption that electrons and holes have the same relaxation time. At 900 K they hold only for a perfect crystal, since a real one's defects can outnumber so few carriers. At 900 K the coefficient can be tens of μV/K off, since the sums count no state over 18 kT from the Fermi level. At 300 and 600 K the gap is too wide for the sums to give them.", "The highest power factor is sought among the dopings of 10¹⁷ to 10²¹ per cm³ that give the coefficient the carriers' own sign, and leave the Fermi level within 0.5 eV of the gap. At 900 K it is still rising at one of those limits. At 300 K its coefficient is under 100 μV/K in size, so the carriers' own conduction of heat would leave a poor thermoelectric."]}, "run_times": {"this_property": ["r²SCAN+SOC single point with band energies, 5 runs (14 atoms, 3×3×3 k-mesh): from 10 s (bands at 31 k-points) to 20 s (bands at 91 k-points) on 16 vCPUs, summing to 65 s.", "Gaussian-process model of a hybrid's correction to the bands, 3 runs: 1 s each on 4 vCPUs (Intel Xeon), summing to 3 s.", "HSE06+SOC single point with band energies, 2 runs (14 atoms, 16 k-points, light settings): 57 s (bands at 12 k-points) and 4.6 min (bands at 18 k-points) on 16 vCPUs.", "BoltzTraP2, band interpolation and Boltzmann transport (14 atoms, 12 bands, 131 irreducible k-points): 4 s on 4 vCPUs (Intel Xeon).", "BoltzTraP2, band interpolation and search for valleys (14 atoms, 12 bands, 131 irreducible k-points): 2 s on 4 vCPUs (Intel Xeon).", "Together these used 1.8 vCPU-hours."]}}